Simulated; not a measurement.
{"what": "The least recoil energy that knocks F off a surface, as in sputtering and in the ion step of plasma atomic layer etching", "surface": "hydroxylated monoclinic HfO₂(001), with 7.6 bridging OH per nm², then modified (added HF: 1 in the cell, or 0.9 per nm²)", "kick": "It's given to the F atom, along the outward normal.", "series": "Other records change the material, its ending, the modifier, its coverage, the kicked atoms or the angle.", "method": "Born–Oppenheimer molecular dynamics in plane-wave PAW DFT, with r²SCAN in VASP, a cutoff of 400 eV and no dipole correction. It has Γ alone, Gaussian smearing of 0.08 eV, whose free energy it follows, and the PAW files F, H, Hf_pv and O.", "search": "The kicked atoms are given one common velocity, and the rest start still, at 0 K. Velocity Verlet moves them on VASP's forces, with no thermostat and a time step that keeps each move under about 0.1 Å. As bonds stretch, the electrons are solved again from spin-polarised starts, and a lower state is taken. A trial near the threshold then goes back to about where that state became the lower. The energy that it still gains is added to the outward motion of the kicked atoms and their ligands. A trial ends once the leading atom has turned back, or has come clear, with whatever it carries, by 2.5 Å more than the covalent radii's sum and at least 4 Å, or by 0.8 Å less once it's over the whole slab and pulled by under 0.2 eV/Å. One that does neither in 1.6 ps or 700 steps, or that nears the slab's next image, counts as not leaving. One that is clear counts as leaving if it has energy to spare. That is its kinetic energy along the normal, less the binding that remains and the numerical drift of the total energy, of which a hot molecule, or one with atoms that weren't kicked, is charged only its rise's share. The binding comes from the slab and the fragment calculated apart, each neutral and as it stands. Kicks are tried until one that takes it off and one that doesn't lie within 6%. That assumes that a stronger kick never does less, which can fail where the atom runs into others or can take them with it. Where that seemed likely, a weaker kick was tried too.", "limits": "This is one site and one direction, and counts only the first flight. What leaves is taken to be neutral, and the electrons stay in their lowest state that was found. Their total spin is free to change, which a real flight may be too quick for, and would then cost more. There are no vibrations, which would spread the threshold, and no spin–orbit coupling, which would lower it for a heavy open-shell atom. It isn't the ion energy at which sputtering begins, since an ion passes on only part of its energy, and that has to be turned outwards.", "check_against_measurements": "Three thresholds in r²SCAN were checked against electron-beam damage. A threshold's largest part is the energy to free an atom, which was checked by 24 elements' cohesive energies, without zero-point or spin–orbit terms. In r²SCAN those are a mean of 0.36 eV (6%) off, and the differences between elements 0.51 eV (25%), of which 94% have the right sign. The three thresholds meet the marks that were set beforehand, and those differences miss theirs, of 20%. Neither check has a surface of this sort, so it's unchecked.", "slab": "Hf₃₂FH₁₇O₇₂, over 106 Å². The slab was cut from the bulk crystal, with 4 trilayers, of which the lowest is held. Water was split on it, at places that were sought with the learned potential PET-MAD and ranked in r²SCAN+rVV10. Its back has the same ending, which is held too. The modified layer is the lowest, in r²SCAN+rVV10 in our DFT code, of those that learned potentials proposed after 4,356 trial structures. A plasma leaves a layer that is less ordered, and often thicker. Its lattice is r²SCAN+rVV10's, from our DFT code. Its free atoms were relaxed in r²SCAN in VASP, to a largest force of 0.03 eV/Å.", "threshold_in_r²SCAN": {"eV": 8.28, "between_eV": [7.971, 8.409], "found": "where the spare energy vanishes, by interpolation", "the_F_leaves_just_above_it_as": "F", "ratio_to_the_frozen_removal_energy": 1.15}, "doubts": ["Some of these results are doubtful; see the notes after them."], "the_kicked_atoms": {"about": "In r²SCAN, before the kick. Bonds are judged by distance, up to 1.25 times the covalent radii's sum, but none is counted between a compound's cations, and only one for an H on a non-metal. Bader's charges scatter by about 0.1 e between like atoms.", "kicked_mass_Da": 19.0, "depth_of_the_F_under_the_highest_atom_Å": 0.08, "bonds_to_the_rest_Å": {"F–Hf": [1.99]}, "Bader_charges_e": {"the_kicked_F": -0.76, "mean_of_the_atoms_that_hold_it": {"Hf": 2.67}}, "the_slab's_gap_on_these_k_points_eV": 4.71}, "frozen_removal_energy": {"about": "The energy to take the kicked atoms far away with every atom frozen, theirs and the slab's, as single points on the r²SCAN structure. The slab and the free atoms are each neutral, and each the lowest that a few starting spins led to. The other methods start from r²SCAN's electronic states, and only rVV10 has long-range dispersion. Nothing relaxes, so it's more than a desorption energy.", "eV": {"r²SCAN": 7.17, "r²SCAN+rVV10": 7.22, "PBEsol": 7.39, "RPBE": 6.78, "HSE06": 6.97}, "the_methods": "agree that it costs energy", "spread_eV": 0.61, "spread_%_of_r²SCAN's": 8.5, "moments_in_r²SCAN_μB": {"free F": 1, "the slab that is left": 1.0}}, "trials_in_r²SCAN": [{"kick_eV": 7.971, "outcome": "F comes clear, but would fall back", "after_fs": 60, "steps_calculated": 45, "highest_rise_Å": 3.87, "kinetic_energy_along_the_normal_eV": 2.44, "binding_that_remains_eV": 2.66, "spare_eV": -0.32, "gained_by_changes_of_spin_state_eV": 0.01, "drift_of_the_total_energy_%_of_the_kick": 1.3}, {"kick_eV": 8.409, "outcome": "F leaves", "after_fs": 57, "steps_calculated": 44, "highest_rise_Å": 3.87, "kinetic_energy_along_the_normal_eV": 2.87, "binding_that_remains_eV": 2.64, "spare_eV": 0.13, "gained_by_changes_of_spin_state_eV": 0.01, "drift_of_the_total_energy_%_of_the_kick": 1.1}, {"kick_eV": 8.872, "outcome": "F leaves", "after_fs": 52, "steps_calculated": 42, "highest_rise_Å": 3.75, "kinetic_energy_along_the_normal_eV": 3.39, "binding_that_remains_eV": 2.69, "spare_eV": 0.61, "gained_by_changes_of_spin_state_eV": 0.01, "drift_of_the_total_energy_%_of_the_kick": 1.0}, {"kick_eV": 10.35, "outcome": "F leaves", "after_fs": 43, "steps_calculated": 40, "highest_rise_Å": 3.58, "kinetic_energy_along_the_normal_eV": 4.92, "binding_that_remains_eV": 2.75, "spare_eV": 2.09, "drift_of_the_total_energy_%_of_the_kick": 0.8}], "the_slowest_flight_that_left": {"about": "In r²SCAN, after the kick of 8.409 eV. The rise, the kinetic energy and the pull are along the normal, for the centre of mass of the kicked atoms with any ligands that hung on them, less any that have broken away. Their moment is that within the PAW spheres, which hold only part of it.", "columns": ["fs", "rise_Å", "kinetic_energy_eV", "the_cell's_potential_energy_eV", "pull_back_eV_per_Å", "moment_μB"], "rows": [[5.95, 0.54, 7.43, 0.99, 2.55, 0.0], [12.42, 1.07, 6.12, 2.25, 2.25, 0.0], [18.31, 1.52, 5.22, 3.05, 1.78, 0.0], [25.99, 2.05, 4.39, 3.78, 1.35, 0.0], [34.31, 2.59, 3.79, 4.37, 0.92, 0.0], [41.67, 3.03, 3.4, 4.77, 0.73, 0.0], [50.67, 3.55, 3.04, 5.09, 0.69, 0.0]], "hardest_pull_eV_per_Å": 2.59, "at_a_rise_of_Å": 0.63, "as_F_comes_clear": {"angle_from_the_normal_deg": 9, "kinetic_energy_of_its_sideways_motion_eV": 0.07, "kinetic_energy_of_the_slab_eV": 0.34, "largest_move_of_an_atom_of_the_slab_Å": 0.98}}, "least_energy_of_a_particle_that_could_give_the_kick": {"about": "By the kinematics of one elastic head-on collision, from the r²SCAN threshold. They hold only for one direct hit from behind the atom, as by an electron that has crossed a thin foil, and aren't thresholds for a plasma's ions.", "an_ion_eV": {"He": 14.4, "Ne": 8.29, "Ar": 9.48, "Kr": 13.7, "Xe": 18.7}, "an_electron_keV": 67.3}, "tests_of_the_method": {"The frozen removal energy in r²SCAN on a shifted 2×2 mesh": {"eV": 7.2, "difference_eV": 0.02, "difference_%": 0.3}}, "structure": {"about": "In Å, with atoms counted from 0.", "cell": [[10.179, 0.0, 0.0], [0.0, 10.368, 0.0], [0.0, 0.0, 25.8]], "symbols": ["H", "H", "H", "H", "O", "O", "O", "O", "H", "H", "H", "H", "O", "O", "O", "O", "O", "O", "O", "O", "Hf", "Hf", "Hf", "Hf", "Hf", "Hf", "Hf", "Hf", "O", "O", "O", "O", "O", "O", "O", "O", "O", "O", "O", "O", "O", "O", "O", "O", "Hf", "Hf", "Hf", "Hf", "Hf", "Hf", "Hf", "Hf", "O", "O", "O", "O", "O", "O", "O", "O", "O", "O", "O", "O", "O", "O", "O", "O", "Hf", "Hf", "Hf", "Hf", "Hf", "Hf", "Hf", "Hf", "O", "O", "O", "O", "O", "O", "O", "O", "O", "O", "O", "O", "O", "O", "O", "O", "Hf", "Hf", "Hf", "Hf", "Hf", "Hf", "Hf", "Hf", "O", "O", "O", "O", "O", "O", "O", "O", "H", "O", "O", "O", "O", "H", "H", "F", "H", "H", "H", "H", "H", "H"], "positions": [[8.379, 7.145, 2.0], [3.289, 7.146, 2.0], [3.292, 1.962, 2.0], [8.381, 1.962, 2.001], [8.919, 6.507, 2.472], [3.829, 6.508, 2.472], [8.92, 1.324, 2.473], [3.831, 1.323, 2.473], [0.564, 5.377, 2.64], [0.565, 0.193, 2.641], [5.654, 0.192, 2.641], [5.653, 5.374, 2.643], [9.429, 9.07, 2.774], [4.34, 9.07, 2.774], [9.429, 3.885, 2.775], [4.339, 3.886, 2.775], [1.187, 5.975, 3.099], [6.277, 0.791, 3.099], [1.188, 0.791, 3.1], [6.276, 5.973, 3.1], [2.993, 4.966, 3.691], [8.083, 4.966, 3.691], [2.994, 10.15, 3.691], [8.083, 10.15, 3.691], [10.158, 7.59, 3.924], [5.069, 7.59, 3.924], [10.158, 2.406, 3.924], [5.069, 2.406, 3.925], [1.733, 8.621, 4.218], [6.823, 8.621, 4.218], [6.823, 3.437, 4.218], [1.733, 3.438, 4.218], [3.592, 6.409, 5.028], [8.681, 6.409, 5.028], [3.591, 1.225, 5.029], [8.681, 1.225, 5.029], [4.026, 9.075, 5.307], [9.12, 3.891, 5.304], [4.027, 3.888, 5.304], [9.125, 9.074, 5.302], [0.81, 6.833, 5.834], [5.897, 6.84, 5.837], [5.893, 1.659, 5.837], [0.815, 1.647, 5.836], [7.55, 7.961, 6.187], [2.456, 7.962, 6.198], [7.551, 2.771, 6.189], [2.463, 2.773, 6.198], [4.703, 5.395, 6.65], [9.791, 5.398, 6.646], [4.699, 0.215, 6.648], [9.81, 0.207, 6.657], [6.397, 4.271, 6.918], [1.311, 9.447, 6.95], [6.405, 9.477, 6.897], [1.3, 4.266, 6.929], [8.223, 6.511, 7.583], [3.125, 6.514, 7.598], [8.225, 1.323, 7.593], [3.125, 1.323, 7.609], [3.628, 9.026, 7.871], [8.716, 9.015, 7.852], [8.705, 3.831, 7.861], [3.613, 3.828, 7.861], [0.36, 6.074, 8.526], [5.442, 0.877, 8.526], [5.43, 6.049, 8.52], [0.361, 0.881, 8.54], [2.091, 10.152, 8.851], [2.061, 4.953, 8.794], [7.141, 10.127, 8.784], [7.15, 4.965, 8.791], [9.375, 7.576, 9.246], [4.277, 7.577, 9.254], [9.345, 2.366, 9.249], [4.268, 2.366, 9.276], [0.886, 8.673, 9.599], [6.029, 8.57, 9.477], [5.952, 3.514, 9.584], [0.855, 3.483, 9.573], [2.708, 6.458, 10.188], [7.859, 6.429, 10.162], [2.725, 1.267, 10.234], [7.787, 1.242, 10.171], [8.289, 9.118, 10.385], [3.208, 9.12, 10.433], [8.265, 3.93, 10.408], [3.168, 3.955, 10.394], [10.109, 6.958, 11.257], [5.018, 6.895, 11.216], [10.041, 1.732, 11.231], [5.014, 1.796, 11.196], [6.72, 8.011, 11.444], [1.695, 7.972, 11.447], [6.658, 2.94, 11.512], [1.578, 2.866, 11.486], [8.814, 0.185, 11.717], [3.974, 0.185, 11.912], [3.856, 5.302, 11.75], [8.982, 5.312, 11.728], [5.542, 4.383, 12.233], [0.448, 9.578, 12.223], [5.66, 9.554, 11.943], [0.499, 4.381, 12.193], [7.526, 6.464, 12.774], [2.327, 6.37, 12.772], [2.09, 1.226, 12.749], [7.45, 1.341, 12.8], [1.073, 10.278, 12.555], [8.018, 9.039, 12.939], [2.943, 8.919, 12.879], [2.971, 3.744, 12.945], [8.037, 3.891, 12.973], [8.552, 3.252, 13.475], [3.66, 3.157, 13.289], [4.434, 0.852, 13.729], [6.895, 5.791, 13.096], [2.35, 1.387, 13.668], [6.774, 0.768, 13.207], [1.641, 5.666, 12.877], [2.976, 8.679, 13.81], [8.582, 8.43, 13.427]], "held_atoms": [0, 1, 2, 3, 4, 5, 6, 7, 8, 9, 10, 11, 12, 13, 14, 15, 16, 17, 18, 19, 20, 21, 22, 23, 24, 25, 26, 27, 28, 29, 30, 31, 32, 33, 34, 35], "kicked_atoms": [115], "direction_of_the_kick": [0, 0, 1], "moves_of_over_0.2_Å_by_the_end_of_the_trial_at_8.409_eV": {"O 106": [0.35, 0.03, 0.21], "H 114": [-0.67, 0.47, 0.54], "F 115": [-0.29, -0.09, 3.87], "H 117": [0.16, -0.17, 0.26], "H 118": [0.22, 0.13, 0.26], "H 121": [-0.21, 0.09, 0.21]}}, "notes_on_the_results": {"doubts": ["At 7.971 eV much binding remained where the trajectory stopped, 2.66 eV (33% of the kick). That usually means that the fragment still shares charge with the slab, which r²SCAN exaggerates. Any further loss to the slab is neglected.", "At 8.409 eV much binding remained where the trajectory stopped, 2.64 eV (31% of the kick). That usually means that the fragment still shares charge with the slab, which r²SCAN exaggerates. Any further loss to the slab is neglected."]}, "run_times": ["r²SCAN relaxation in VASP (122 atoms): 858 s on 32 vCPUs (Intel Xeon).", "single point in VASP (r²SCAN), 8 runs (121 to 122 atoms): 89 to 967 s each on 32 vCPUs (AMD EPYC).", "single points of a free atom or molecule in VASP, in several spin states (r²SCAN) (1 atoms): 45 s on 16 vCPUs (AMD EPYC).", "a leg of a r²SCAN trajectory in VASP, 4 runs (122 atoms): 2,723 to 5,203 s each on 32 vCPUs (AMD EPYC, Intel Xeon).", "single points in VASP (r²SCAN, r²SCAN+rVV10, PBEsol, RPBE), 2 runs (121 to 122 atoms): 105 to 497 s each on 32 vCPUs (AMD EPYC, Intel Xeon).", "single points of a free atom or molecule in VASP, in several spin states (r²SCAN, r²SCAN+rVV10, PBEsol, RPBE) (1 atoms): 59 s on 16 vCPUs (AMD EPYC).", "r²SCAN single point in VASP, with Bader's charges by critic2 (122 atoms): 123 s on 32 vCPUs (AMD EPYC).", "single points in VASP (r²SCAN, HSE06), 2 runs (121 to 122 atoms): 888 to 1,104 s each on 32 vCPUs (AMD EPYC).", "single points of a free atom or molecule in VASP, in several spin states (r²SCAN, HSE06) (1 atoms): 47 s on 16 vCPUs (AMD EPYC)."]}